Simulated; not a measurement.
{"formula": "BaCoF4", "space_group": "Cc", "property": "electric field gradients and quadrupole couplings", "method": {"name": "r²SCAN+U (U = 2.3 eV on Co)", "program": "dft", "known_error": "In our tests on 74 crystals, none a known magnet or with a U, 83 quadrupole couplings lay typically 10% from the measured ones, but small ones can be far off, and in four salts with nearly degenerate d orbitals Fe's Mössbauer splittings were mostly 1.6 to 3 times too large."}, "notes": ["The gradients are for atoms at rest. Vzz is the tensor's principal value of largest size. A coupling is the size of eQVzz/h, for the isotope's tabulated quadrupole moment Q (Stone, IAEA, INDC(NDS)-0833, 2021). A site's number counts its element's sites in the structure's order.", "The gradients are those of the magnetic state, whose order, uneven filling of the orbitals or slight distortion can give a site a gradient or an asymmetry that the structure's symmetry forbids. Where it makes a site's atoms differ, the largest is given. An NQR line leaves out the hyperfine field of that order, which would split it.", "The remaining notes are on the crystal's structure and ground state.", "In our tests on five chlorides and bromides, the gap in r²SCAN with a U was up to 1.5 eV too narrow. We have tested no fluoride, whose gap may be several eV too narrow.", "r²SCAN+U can choose the wrong magnetic order, or give one to a crystal that really has none.", "With a U, an order of the d orbitals can distort a crystal far more than it really does."], "caution": "The crystal's structure or ground state is in some doubt; see the notes after the results.", "structure": {"cell": {"a": 4.199, "b": 14.545, "c": 5.872, "beta": 90.09}, "sites": [["Ba", "4a", 0, 0.1463, 0], ["Co", "4a", 0.0032, 0.412, 0.9576], ["F", "4a", 0, 0.3335, 0.2348], ["F", "4a", 0.0028, 0.0781, 0.4491], ["F", "4a", 0.0071, 0.4714, 0.6395], ["F", "4a", 0.4976, 0.2004, 0.2587]], "relaxed_in": "r²SCAN+U (U = 2.3 eV on Co)", "starting_structure": "a measured one from the Crystallography Open Database"}, "values": {"sites": {"Ba": {"Vzz_1e21_V_per_m2": 13.7, "asymmetry": 0.29, "isotope": "137Ba", "quadrupole_coupling_size_MHz": 78.2, "highest_NQR_line_MHz": 39.7}, "Co": {"Vzz_1e21_V_per_m2": 9.66, "asymmetry": 0.17, "Vzz_axis": "at 58° to its shortest bond (to F)", "isotope": "59Co", "quadrupole_coupling_size_MHz": 98.1, "highest_NQR_line_MHz": 21.0}, "F1": {"Vzz_1e21_V_per_m2": 4.88, "asymmetry": 0.22}, "F2": {"Vzz_1e21_V_per_m2": 7.68, "asymmetry": 0.07}, "F3": {"Vzz_1e21_V_per_m2": 7.12, "asymmetry": 0.22}, "F4": {"Vzz_1e21_V_per_m2": 4.3, "asymmetry": 0.17}}}, "ground_state": {"method": "r²SCAN+U", "program": "dft", "energy_above_hull_meV_per_atom": 1, "magnetic_order": "antiferromagnetic"}, "notes_on_the_results": {"notes": ["By Löwdin's projections, Co's d orbitals hold 7.19 electrons, and dxy + dx²−y² − (dxz + dyz)/2 − dz² is +0.32, with z along the axis of Vzz. These counts move charge from anions to cations, so they compare only between sites with like neighbours, and to about 0.03 electron. A positive imbalance makes Vzz more positive, but uneven p orbitals, which aren't counted, often outweigh it.", "The remaining notes are on the crystal's structure and ground state.", "The crystal's structure is within 0.1 Å of space group Cmc2_1.", "The crystal's relaxation began in space group Cmc2_1 with 12 atoms in the primitive cell, and didn't keep that symmetry.", "The electrons with a U may settle in several states, and this is the lowest that a search found in this cell."]}, "run_times": {"this_property": ["r²SCAN+U single point with electric field gradients (24 atoms, 120 k-points, spin-polarised): 52 s on 16 vCPUs (AMD EPYC).", "r²SCAN+U single point (24 atoms, 120 k-points, spin-polarised): 88 s on 16 vCPUs (Intel Xeon).", "Together these used 37 vCPU-minutes."]}}